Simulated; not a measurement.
{"formula": "In4Se5S", "space_group": "C2/m", "property": "electric field gradients and quadrupole couplings", "method": {"name": "r²SCAN+rVV10", "program": "dft", "known_error": "In our tests on 74 crystals, 83 quadrupole couplings of various elements lay typically 10% from the measured ones, and within 25% four times in five, though small ones can be far off."}, "notes": ["The gradients are for atoms at rest. Vzz is the tensor's principal value of largest size. A coupling is the size of eQVzz/h, for the isotope's tabulated quadrupole moment Q (Stone, IAEA, INDC(NDS)-0833, 2021). A site's number counts its element's sites in the structure's order.", "Spin–orbit coupling is left out, which can move the gradients at and beside In. In our tests it moved some heavy elements' by next to nothing, and Bi's in Bi₂Se₃ by over half."], "caution": "Some of these results are doubtful; see the notes after them.", "structure": {"cell": {"a": 16.922, "b": 3.912, "c": 7.914, "beta": 106.48}, "sites": [["In", "4i", 0.1716, 0, 0.6199], ["In", "4i", 0.4952, 0, 0.2397], ["Se", "2a", 0, 0, 0], ["Se", "4i", 0.3334, 0, 0.1505], ["Se", "4i", 0.3399, 0, 0.6305], ["S", "2c", 0, 0, 0.5]], "relaxed_in": "r²SCAN+rVV10", "starting_structure": "a calculated one from the Alexandria database"}, "values": {"sites": {"In1": {"Vzz_1e21_V_per_m2": 14.0, "asymmetry": 0.09, "Vzz_axis": "towards a neighbouring S", "isotope": "115In", "quadrupole_coupling_size_MHz": 262, "highest_NQR_line_MHz": 43.7}, "In2": {"Vzz_1e21_V_per_m2": -12.7, "asymmetry": 0.01, "Vzz_axis": "towards a neighbouring Se", "isotope": "115In", "quadrupole_coupling_size_MHz": 236, "highest_NQR_line_MHz": 39.4}, "Se1": {"Vzz_1e21_V_per_m2": -35.0, "asymmetry": 0.11}, "Se2": {"Vzz_1e21_V_per_m2": -13.2, "asymmetry": 0.66}, "Se3": {"Vzz_1e21_V_per_m2": 13.0, "asymmetry": 0.35}, "S": {"Vzz_1e21_V_per_m2": -2.63, "asymmetry": 0.16, "isotope": "33S", "quadrupole_coupling_size_MHz": 4.41, "highest_NQR_line_MHz": 2.21}}}, "ground_state": {"method": "r²SCAN+rVV10", "program": "dft", "energy_above_hull_meV_per_atom": 65, "magnetic_order": "none"}, "notes_on_the_results": {"notes": ["By Löwdin's projections, In1's p orbital along the axis of Vzz holds 0.46 electrons, and the two across it 0.55 each on average; In2's p orbital along the axis of Vzz holds 0.57 electrons, and the two across it 0.48 each on average. These counts move charge from anions to cations, so they compare only between sites with like neighbours, and to about 0.03 electron. In our tests an imbalance of under 0.2 electron followed the gradient poorly.", "At Se1, Se2, Se3 and S, a coarser mesh of k-points may change the gradient by up to a quarter, or by 0.04 × 10²¹ V/m² where it is small.", "The remaining notes are on the crystal's structure and ground state.", "The ground state's bands, in r²SCAN+rVV10, touch or overlap only slightly, and that functional can close a real gap."]}, "run_times": {"this_property": ["r²SCAN+rVV10 single point with electric field gradients, 2 runs (10 atoms): 30 s (768 k-points) and 40 s (1,617 k-points) on 16 vCPUs (AMD EPYC).", "r²SCAN+rVV10 single point (10 atoms, 405 k-points): 19 s on 16 vCPUs (AMD EPYC).", "Together these used 24 vCPU-minutes."]}}